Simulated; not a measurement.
{"property": "capture of carriers at a defect's level", "host": "germanium", "formula": "Ge", "space_group": "Fd-3m", "defect": "Au on a site of Ge", "symbol": "Au_Ge", "level": "(0/-1)", "series": ["Capture at the levels of Au_Ge in germanium", "Capture at the (0/-1) level of Au_Ge in germanium, alone and with a neighbouring defect", "Capture at the (0/-1) level of defects on a site of Ge in germanium", "Capture at the (0/-1) level of Au on a group-IV site, in several hosts"], "method": "Every value is calculated by DFT, and not measured, in our plane-wave PAW DFT code. Each is under its method's name: the screened hybrid HSE06; DD-r²SCAN, which is r²SCAN with a share of 1/ε∞ = 0.065 of unscreened exact exchange; the middle-range hybrid HISS; or plain r²SCAN, whose gap is too narrow. The cell has 216 sites, on the measured lattice (at 298 K, doi:10.1107/S0021889875010965), with a shifted 2×2×2 k-mesh and smooth cutoffs centred on 360 eV (HSE06 and HISS) and 420 eV (DD-r²SCAN and r²SCAN). The defect's runs and the band edges take large frozen cores for Ge. Each charge's start came from a search of many sites, shapes and spins in r²SCAN and HSE06. HSE06 relaxed those starts. To find two states that a downhill path joins, one charge's structure is then given the other charge and relaxed. Each method relaxed both states at those spins, and followed each along the line through the minima, with closed shells kept unpolarised. Lower electronic states were searched for at both minima's structures, and not at the other points. The points take a looser SCF tolerance than the default, which moved a test's energy by under 0.2 meV. Where the carrier leaves its orbital on the defect, the difference of the two curves is extended as a straight line. Levels have Kumagai and Oba's correction (Phys. Rev. B 89, 195205), and count from that method's own band edges. Cross-sections follow Alkauskas, Yan and Van de Walle (Phys. Rev. B 90, 075202), on each method's anharmonic curves. All take HSE06's electron–phonon coupling with the bands within 26 meV of the edge, uncorrected for the cell's charge, and a point charge's Sommerfeld factor at HSE06's harmonic mean mass. That analysis is by our own code. There is no spin–orbit coupling, dispersion term, vibrational entropy or narrowing of the gap by vibrations.", "lab_check": {"result": "This kind missed most of the marks that were set before it was compared with measurements. Only its levels passed. The figures are HSE06's, mostly for Si, Ge and GaN, and no gate oxide or silicon nitride was checked.", "levels": "Passed in HSE06 and DD-r²SCAN, and missed in the other two. 55 of 57 were found, and missed by 0.13 eV on average (10% of the gap), and by up to 0.67. DD-r²SCAN's missed by 0.13, HISS's by 0.18 and r²SCAN's by 0.28. Differences within a host missed by 0.14 eV, which is 90% of their mean size, though those over 0.2 eV had the right sign in 93% of pairs. The only three in oxides (Ga₂O₃ and ZnO) were all about 0.4 eV too shallow (34 to 71% of their depth). HSE06's gaps of GaN and AlN are 8% too narrow, and the other hybrids' 5 to 16% too wide. Oxides' gaps may be further off.", "relaxation_energies": "Missed. 20 were too large by 0.17 eV on average (53% of the measured mean), as an offset and not a factor, and the other hybrids' were larger still. In GaN about 0.07 eV of that comes from how the measured ones are defined. Changes within a host were good to 28%, and those over 0.1 eV had the right sign in 96% of pairs. Ten phonon energies were 37% too low, largely as they leave out the ions beyond the cell.", "light": "Missed. All 16 energies were too low, by 0.45 eV on average (17%; DD-r²SCAN's missed by 12% and HISS's by 11%) and by up to 1.3 in ZnO, though changes over 0.2 eV within a host all had the right sign. Ten widths in GaN were within 11% on average, but their order was unreliable.", "cross_sections": "Missed badly. 30 of 44 got a value. The 16 that release under three times their relaxation energy were off by a median factor of 10, and by up to 10⁵. The other 14 were off by a median factor of about 6,000, and by up to 10¹⁰ or more, nearly all too low, as were all 7 at attractive centres.", "barriers": "Missed. The cross-sections' own had a value for only 11, which missed by 0.02 eV on average, or as much as their size. Of the 16 classical barriers on the curves, 8 were under 0.1 eV, and the rest were 0.12 to 2.3 eV. So a high barrier or a small cross-section here doesn't show that the real capture is slow."}, "known_error": "A random sample, of 69 levels of 25 defects, was repeated in HSE06 in a cell about twice as large, at one k-point. In gaps over 2 eV the levels moved by 0.3% of the gap on average, the relaxation energies by 1.5% of their mean and the barriers by 5% of theirs. In narrower gaps those were 1.3%, 7% and 27%, the last mostly in a few cases. Cross-sections typically moved under twofold, but at worst by over 10⁵ (in Ge). By the later, fuller set of those repeats, about one in nine distances between the minima, and one in seven Huang–Rhys factors, moved by 10% or more. Searching 26 crossings in all coordinates changed their barriers by about 20% of their mean, and lowered 5 by over 0.1 eV. In a small cell, VASP's HSE06 repeated 172 sums of the two relaxation energies to 0.3% of their mean in the wider gaps, and to 0.5% in the narrower. In one more it ended in another electronic state, and was 55% higher. A barrier that rests on an extended curve is rough. Searching 47 defects again, with three times the random moves, found a state that was over 0.1 eV lower at 5 of their 154 stable charges (3%), all in oxides.", "definitions": "Q is the mass-weighted distance along the straight line from the higher charge's minimum (x = 0) to the lower's (x = 1). A charge's relaxation energy is its energy at the other's structure above its own minimum. Its phonon energy is from the cell's curvature along Q about that minimum, and its Huang–Rhys factor counts the phonons in its relaxation. A barrier on the curves is the least classical energy at which the two states meet, with the carrier at its band's edge. Tunnelling or a crossing off the line can make a real activation energy far lower, and a repulsive centre's field adds to it. Marcus's is (released − λ)²/4λ, for the mean relaxation energy λ, where the two are within twofold. A capture is inverted if it releases more than the final charge's relaxation energy. Light's energies are vertical ones, between the level and that band's edge. They're given where they lie in the gap and both charges keep the carrier on the defect, and don't show that it glows. A width is at half height, for a Gaussian. It takes one vibration along the line for all those in the cell, and so is narrower than they would give wherever soft and stiff ones both take part. A cross-section is for direct capture by many phonons alone, into one final structure, and is the coefficient over √(3kT/m), with the density-of-states mass. It leaves out capture through excited or hydrogen-like states, other vibrations, Auger capture and light, so a real one can be far larger. The carrier is taken to be in its band, though many oxides trap holes by themselves. A host's atom between the sites, with an empty site beside it, has sometimes just swung aside by about 1 Å, with its bonds whole. A small v is a vacancy.", "notes_with_values_in_HSE06_unless_they_name_another_method": ["Some of these results are doubtful; see the notes after them."], "band_gap_eV": {"HSE06": 0.79, "DD-r²SCAN": 0.7, "HISS": 1.06, "r²SCAN": 0.45}, "level_above_valence_band_eV": {"HSE06": 0.22, "DD-r²SCAN": 0.24, "HISS": 0.3, "r²SCAN": 0.2}, "distance_between_the_minima_u½Å": {"HSE06": 2.3, "DD-r²SCAN": 1.86, "HISS": 2.49, "r²SCAN": 1.77}, "longest_move_of_an_atom_Å": {"HSE06": 0.08, "DD-r²SCAN": 0.07, "HISS": 0.09, "r²SCAN": 0.06}, "states": [{"charge": 0, "net_spin_μB": 1, "structure_in_HSE06": "One Au lies on a 4-fold site of Ge, with 4 Ge at 2.47 Å.", "relaxation_energy_eV": {"HSE06": 0.04, "DD-r²SCAN": 0.04, "HISS": 0.08, "r²SCAN": 0.03}, "phonon_energy_meV": {"HSE06": 9, "DD-r²SCAN": 9, "HISS": 11, "r²SCAN": 9}, "Huang_Rhys_factor": {"HSE06": 4.9, "DD-r²SCAN": 4.0, "HISS": 6.8, "r²SCAN": 3.7}}, {"charge": -1, "net_spin_μB": 0, "structure_in_HSE06": "One Au lies on a 4-fold site of Ge, with 4 Ge at 2.45 Å.", "relaxation_energy_eV": {"HSE06": 0.08, "DD-r²SCAN": 0.05, "HISS": 0.11, "r²SCAN": 0.04}, "phonon_energy_meV": {"HSE06": 11, "DD-r²SCAN": 11, "HISS": 12, "r²SCAN": 11}, "Huang_Rhys_factor": {"HSE06": 7.0, "DD-r²SCAN": 4.6, "HISS": 9.0, "r²SCAN": 3.8}}], "electron_capture": {"reaction": "Au_Ge(0) + e⁻ → Au_Ge(-1)", "centre": "neutral", "energy_released_eV": {"HSE06": 0.57, "DD-r²SCAN": 0.46, "HISS": 0.76, "r²SCAN": 0.25}, "barrier_rests_on_an_extended_curve_in": "HSE06, DD-r²SCAN and r²SCAN", "barrier_on_the_curves_eV": {"HSE06": 0.38, "DD-r²SCAN": 0.37, "HISS": "not found, as too few points count", "r²SCAN": 0.11}, "Marcus's_barrier_eV": {"HSE06": 1.04, "DD-r²SCAN": 1.0, "HISS": 1.2, "r²SCAN": 0.3}, "emitted_light_eV": {"HSE06": 0.49, "DD-r²SCAN": 0.41, "HISS": 0.65, "r²SCAN": 0.21}, "its_width_at_0_K_eV": {"HSE06": 0.08, "DD-r²SCAN": 0.06, "HISS": 0.09, "r²SCAN": 0.05}, "absorbed_light_that_frees_the_carrier_eV": {"HSE06": 0.61, "DD-r²SCAN": 0.5, "HISS": 0.84, "r²SCAN": 0.28}, "doubts_on_the_cross_section": "In HSE06 the capture releases over three times its relaxation energy, where one vibration gives far too little, and other routes usually take over.", "direct_multiphonon_cross_section_at_300_K_cm²": {"HSE06": 9.6e-22, "DD-r²SCAN": 1.8e-21, "r²SCAN": 5.9e-18}, "its_range_among_the_hybrids_in_decades": 0.3, "in_HSE06": {"coupling_eV_per_u½Å": 0.0012, "coupling_taken_at": "Au_Ge(0)", "Sommerfeld_factor_at_300_K": 1.0, "coefficient_at_300_K_cm³_per_s": 2.4e-14, "cross_section_cm²": {"150 K": "under 1e-24", "450 K": 3.6e-20}, "its_activation_energy_near_300_K_eV": 0.27}}, "hole_capture": {"reaction": "Au_Ge(-1) + h⁺ → Au_Ge(0)", "centre": "attractive", "energy_released_eV": {"HSE06": 0.22, "DD-r²SCAN": 0.24, "HISS": 0.3, "r²SCAN": 0.2}, "barrier_rests_on_an_extended_curve_in": "DD-r²SCAN and r²SCAN", "barrier_on_the_curves_eV": {"HSE06": "not found, as the level stops moving", "DD-r²SCAN": 0.45, "HISS": "not found, as the level stops moving", "r²SCAN": 0.24}, "Marcus's_barrier_eV": {"HSE06": 0.11, "DD-r²SCAN": 0.22, "HISS": 0.12, "r²SCAN": 0.16}, "emitted_light_eV": {"HSE06": 0.18, "DD-r²SCAN": 0.2, "HISS": 0.23, "r²SCAN": 0.16}, "its_width_at_0_K_eV": {"HSE06": 0.03, "DD-r²SCAN": 0.04, "HISS": 0.04, "r²SCAN": 0.04}, "absorbed_light_that_frees_the_carrier_eV": {"HSE06": 0.3, "DD-r²SCAN": 0.29, "HISS": 0.41, "r²SCAN": 0.24}, "doubts_on_the_cross_section": "An attractive centre often captures much faster through its hydrogen-like states.", "direct_multiphonon_cross_section_at_300_K_cm²": {"DD-r²SCAN": 5.4e-18, "r²SCAN": 7e-16}, "in_HSE06": {"coupling_eV_per_u½Å": 0.028, "coupling_taken_at": "Au_Ge(0)", "Sommerfeld_factor_at_300_K": 3.2}}, "agreement_between_methods": {"the_level_lies": {"in the gap's lower half": "HSE06, DD-r²SCAN, HISS and r²SCAN"}, "the_lower_barrier_on_the_curves_is": {"the electron's": "DD-r²SCAN and r²SCAN"}, "the_electron's_capture_is": {"inverted": "HSE06, DD-r²SCAN, HISS and r²SCAN"}, "the_hole's_capture_is": {"inverted": "HSE06, DD-r²SCAN, HISS and r²SCAN"}, "range_of_λ_among_the_hybrids_as_percent_of_its_mean": 74}, "atoms_in_HSE06": {"orbital_that_takes_the_carrier": "By Löwdin's projections at x = 0.5 and one k-point, which can make like atoms differ, it has 15% on Ge1 (mostly p), 12% on Ge3 (mostly p) and 6% on Au1 (mostly d), and 22% on the half of the atoms that is furthest from the defect.", "bonds_and_near_distances_that_change_most_Å_from_0_to_-1": ["Ge4–Au1 2.466 → 2.446", "Ge2–Au1 2.466 → 2.446", "Ge3–Au1 2.466 → 2.446", "Ge1–Au1 2.466 → 2.446", "Ge3–Ge6 2.449 → 2.467", "Ge4–Ge5 2.449 → 2.467"], "columns": "atom | place at x = 0, in Å from the defect's middle | move to x = 1, in Å | moments at x = 0 and 1, in μB", "nearest_atoms": ["Au1 | 0.00 0.00 0.00 | 0.00 0.00 0.00 | 0.15 0.00", "Ge1 | -1.51 -1.43 1.32 | 0.03 -0.05 -0.06 | 0.07 0.00", "Ge2 | 1.51 -1.43 -1.32 | -0.03 -0.05 0.06 | 0.07 0.00", "Ge3 | 1.51 1.43 1.32 | -0.03 0.05 -0.06 | 0.07 0.00", "Ge4 | -1.51 1.43 -1.32 | 0.03 0.05 0.06 | 0.07 0.00", "Ge5 | -2.84 0.01 -2.80 | 0.04 0.03 0.05 | 0.01 0.00", "Ge6 | 2.85 0.01 2.80 | -0.04 0.02 -0.05 | 0.01 0.00"]}, "curves_in_HSE06": {"columns": "x | Q in u½Å | the cell's energy in eV above its own minimum, of Au_Ge(0) | of Au_Ge(-1). Brackets mark a point that the curve leaves out, as one charge's electrons are changing their state there or before it, and a dash one that wasn't obtained.", "points": ["-6.59 | -15.13 | 2.606 | –", "-5.21 | -11.97 | 1.440 | –", "-1.61 | -3.70 | 0.080 | (0.310)", "0.00 | 0.00 | 0.000 | 0.078", "0.25 | 0.57 | 0.003 | 0.044", "0.50 | 1.15 | 0.013 | 0.020", "0.75 | 1.72 | 0.027 | 0.005", "1.00 | 2.30 | 0.044 | 0.000", "2.33 | 5.34 | 0.247 | 0.141", "3.73 | 8.56 | (0.739) | 0.600", "5.16 | 11.86 | (1.557) | 1.398", "6.69 | 15.36 | (2.765) | 2.596"]}, "host_crystal": {"primitive_cell_Å": ["0.0000 2.8289 -2.8289", "-2.8285 -2.8288 0.0000", "0.0000 2.8289 2.8289"], "supercell_matrix": [[3, 6, 3], [3, 0, 3], [3, 0, -3]], "nearest_image_Å": 17, "means_over_directions_in_HSE06": {"optical_permittivity": 15.36, "static_permittivity": 15.4}, "masses_of_one_band_and_valley_in_HSE06": {"electron": {"density_of_states": 0.21, "harmonic_mean": 0.12}, "hole": {"density_of_states": 0.39, "harmonic_mean": 0.077}}}, "notes_on_the_results": {"notes_with_values_in_HSE06_unless_they_name_another_method": ["In the search for starts Au_Ge(0) had another spin within 0.1 eV, so its spin is undecided.", "In the search for starts Au_Ge(-1) had another spin within 0.1 eV, so its spin is undecided.", "In HSE06 and HISS the level stops moving along the line before it reaches the valence band. An excited state, which an extended curve may follow, or other motions could still take it there, so this doesn't show that holes are captured slowly.", "In r²SCAN part of the carrier's orbital lies far from the defect's middle, so its values may depend on the cell's size."]}, "run_times": ["HSE06 relaxation and search for lower electronic states in our DFT code, 3 runs (216 atoms): 35 to 61 s each on one H200.", "HSE06 in our DFT code: both charges' relaxations, the points of both curves, and the searches for lower electronic states (216 atoms): 404 s on one H200.", "HSE06 relaxation of the perfect supercell, and band edges in the primitive cell, in our DFT code (216 atoms): 15 s on one H100.", "HSE06 electron–phonon couplings with the band edges in our DFT code (216 atoms): 237 s on one H200.", "DD-r²SCAN in our DFT code: both charges' relaxations, the points of both curves, and the searches for lower electronic states (216 atoms): 598 s on one H200.", "DD-r²SCAN relaxation of the perfect supercell, and band edges in the primitive cell, in our DFT code (216 atoms): 24 s on one H200.", "HISS in our DFT code: both charges' relaxations, the points of both curves, and the searches for lower electronic states (216 atoms): 475 s on one H200.", "HISS relaxation of the perfect supercell, and band edges in the primitive cell, in our DFT code (216 atoms): 36 s on one H200.", "r²SCAN in our DFT code: both charges' relaxations, the points of both curves, and the searches for lower electronic states (216 atoms): 2,878 s on 32 vCPUs (AMD EPYC).", "r²SCAN relaxation of the perfect supercell, and band edges in the primitive cell, in our DFT code (216 atoms): 103 s on 32 vCPUs (AMD EPYC)."]}